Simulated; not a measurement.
{"formula": "CaMoO4", "space_group": "C2/m", "property": "band gap under pressure", "method": {"name": "r²SCAN, from cells of slightly less and more volume with the shape and atoms relaxed, at 0 K", "program": "dft", "known_error": "In our tests of r²SCAN on nine mostly stiff crystals without moments, the gap's dE/d ln V was on average 1.0 eV from the measured one and its dE/dP 7 meV per GPa, though a soft crystal's error per GPa can be many times that."}, "notes": ["The remaining notes are on the crystal's structure and ground state.", "In a wide-gap oxide of Ti, V, Nb, Ta, Mo or W, the gap in r²SCAN is typically 0 to 15% below the measured edge of absorption, by our tests."], "caution": "Some of these results are doubtful; see the notes after them.", "values": {"gap_slope_with_pressure_meV_per_GPa": 3.5, "gap_slope_with_log_volume_eV": -0.23, "least_direct_gap_slope_with_log_volume_eV": -0.23, "hydrostatic_bulk_modulus_GPa": 65.1}, "measured": ["Measured on CaMoO4 (I41/a): bulk modulus 82 GPa (high-pressure X-ray diffraction).", "Measured on CaMoO4 (I41/a): bulk modulus 81.5 GPa (single crystal, 298 K, Reuss value from single-crystal elastic constants).", "Measured on CaMoO4 (powellite, I41/a): bulk modulus 81 GPa (single crystal, 298 K, adiabatic)."], "structure": {"cell": {"a": 10.997, "b": 10.059, "c": 7.465, "beta": 103.58}, "sites": [["Ca", "4g", 0, 0.1879, 0], ["Ca", "4i", 0.2117, 0, 0.3663], ["Mo", "4h", 0, 0.25, 0.5], ["Mo", "4i", 0.2684, 0, 0.9029], ["O", "4i", 0.1453, 0, 0.0316], ["O", "4i", 0.202, 0, 0.6658], ["O", "8j", 0.0445, 0.1551, 0.3218], ["O", "8j", 0.1272, 0.3491, 0.6037], ["O", "8j", 0.1418, 0.3566, 0.0397]], "relaxed_in": "r²SCAN", "starting_structure": "a guess, made by putting other elements into another crystal's structure, and relaxing or resizing it with learned potentials"}, "ground_state": {"method": "r²SCAN", "program": "dft", "energy_above_hull_meV_per_atom": 70, "band_gap_eV": 4.42, "magnetic_order": "none"}, "notes_on_the_results": {"notes": ["With 2% less and more volume (steps of 0.02 in ln V), and the shape and atoms relaxed, the pressure changes by +1.36 and −1.24 GPa, which is a bulk modulus of 65.1 GPa. Each 1% of volume changes a by 0.22%, b by 0.41% and c by 0.30%, and the angles too.", "The r²SCAN gap changes by +5 meV when squeezed and by −4 meV when stretched, so dE/d ln V is −0.23 eV and dE/dP is 3.5 meV per GPa.", "The gap stays direct, so the least direct gap has nearly the same slope.", "Its elastic constants didn't settle whether the structure is mechanically stable, and these results are for it with its symmetry kept.", "A slope of under 1 eV in the volume is within the method's error, so even its sign is unsure.", "The remaining notes are on the crystal's structure and ground state.", "The crystal lies 70 meV per atom above another structure of this formula, a measured one (COD 1570754) in space group I4_1/a."]}, "run_times": {"this_property": ["r²SCAN relaxation in a fixed cell, 7 runs (24 atoms, 96 k-points): from 22 s (2 steps) to 45 s (5 steps) on 16 vCPUs (AMD EPYC), summing to 3.8 min.", "r²SCAN single point with band energies, 3 runs (24 atoms, 24 k-points, bands at 42 k-points): 10 to 15 s each on 16 vCPUs (AMD EPYC), summing to 36 s.", "Together these used 70 vCPU-minutes."]}}